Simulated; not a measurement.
{"material": "amorphous Sb₂₇Ga₉Ge₅Te₅₉", "family": "selector and phase-change alloys", "design": {"base": "Te", "second": "Ga", "second_percent": 9, "third": "Ge", "third_percent": 5, "fourth": "Sb", "fourth_percent": 27}, "nominal_atomic_percent": {"Ga": 9.0, "Ge": 5.0, "Sb": 27.0, "Te": 59.0}, "method": "A learned potential (a NEP) cooled 6 melts of about 100 atoms (starting temperature 1200 K) at 0.7 to 2.1 K/ps, under 0.3 GPa, and another, PET-MAD, annealed them. r²SCAN+rVV10 then relaxed each glass's atoms and volume at 0 K. The melts were cooled under a load, which was chosen to bring six trial glasses near their measured densities. So fast a quench leaves more disorder than a real glass has, and the composition may really crystallise or unmix. The cells were relaxed in r²SCAN+rVV10 at one k-point, without spin, first by VASP and then more tightly by our DFT code, which moved a cell's atoms by up to 0.23 Å. The density, the neighbours, the spectrum and HSE06's levels are our DFT code's, of the cells as it left them. The moduli, the formation energy and any dielectric constant are VASP's, of the cells as VASP had left them. A cell counts as relaxed if no force is over 0.15 eV/Å. A learned potential proposes how the ions follow a strain or a field, and directions in which it slides are pinned. That can leave one cell's modulus a fifth too high. The moduli are Voigt's averages, an upper bound. Neighbours are counted within 0.4 Å of the sum of their covalent radii but not across four-membered rings, and their means are over the atoms. The mean bond length averages each kind of bond's median. The formation energy is from the elements' crystals and molecules, whose runs had their own cutoff and k-meshes, with no correction. The electrons' responses are plain r²SCAN's. The spectrum is our DFT code's, of independent electrons on a 2×2×2 mesh, with the empty bands raised by HSE06's shift. Tauc's line is fitted where α is 100,000 to 400,000 per cm. The index is at 1550 nm, from that spectrum alone. The index leaves out the defects' absorption, below the Tauc gap or under 0.25 eV in r²SCAN. From that cut up to the foot of the range of Tauc's fit, or to 0.2 eV above the cut if that is higher, ε₂ is capped by a curve of Tauc's form, (1 − cut/E)², which is scaled to meet the spectrum there, so that ε₂ falls to zero with no step. That shape is a choice. The index's standard error holds the cut and the cap still. A nearly gapless cell's index can be a fifth from the others'. The gap between a cell's HSE06 levels is left out where its gap at Γ in r²SCAN+rVV10 is under 0.25 eV, as such a cell may have a lower state with spin. In plain r²SCAN the mean gap of the cells whose HSE06 gaps are given is 0.61 eV at Γ, but 0.46 eV on the spectrum's mesh, so a gap at Γ can overstate a cell's band gap.", "check_against_measurements": {"summary": "Against measurements on chalcogenide films and glasses, this method's mean error, and its root-mean-square error in a change, were: density 3% low and 4% (32 cases, and 1 with no value); Young's modulus 14% low and 20% (32 cases); index 7% high and 11% (18 cases); dielectric constant κ 4% high and 24% (8 cases, and 2 with no value); Tauc gap 22% low and 29% (27 cases). Over amorphous materials of all sorts, they were 1% high and 2% for 50 bond lengths, and 1% high and 13% for 53 coordination numbers. Between like materials the Tauc gap did no better than predicting no change. There were too few cases to judge dielectric constant κ. No formation energy or thermal conductivity was compared. The check didn't have the cap on the spectrum, or our DFT code's relaxation, spectra and levels, so the errors with those are untested.", "properties": {"density": {"bar": "met", "least_change_taken_as_resolved": "10%"}, "Young's modulus": {"bar": "missed, with an error in a change of 20%, against a bar of 13% and 44% for predicting no change", "least_change_taken_as_resolved": "22%"}, "refractive index": {"bar": "missed, with an error in a change of 11%, against a bar of 3.5% and 22% for predicting no change", "least_change_taken_as_resolved": "13%"}, "mean bond length": {"bar": "missed, with an error in a change of 2.7% among films, against a bar of 2% and 22% for predicting no change", "least_change_taken_as_resolved": "4%"}, "mean coordination number": {"bar": "missed, with an error in a change of 13% (15% among films), against a bar of 10% and 69% for predicting no change", "least_change_taken_as_resolved": "17%"}}, "failed": {"Tauc gap, between like materials": "an error in a change of 29%, against a bar of 9% and 24% for predicting no change"}}, "density_g_per_cm3": {"mean": 5.697, "standard_error": 0.012, "cells": 6}, "youngs_modulus_gpa": null, "refractive_index": {"mean": 4.35, "standard_error": 0.033, "cells": 6}, "tauc_gap_ev": {"mean": 0.789, "standard_error": 0.021, "cells": 6}, "mean_coordination": {"mean": 2.803, "standard_error": 0.025, "cells": 6}, "mean_bond_length_angstrom": {"mean": 2.803, "standard_error": 0.006, "cells": 6}, "formation_energy_ev_per_atom": {"mean": -0.062, "standard_error": 0.003, "cells": 6}, "reuss_lower_bound_on_youngs_modulus_gpa": null, "neighbours": {"Ga": {"Te": {"number": 4.019, "median_distance_angstrom": 2.639}}, "Ge": {"Ge": {"number": 0.133, "median_distance_angstrom": 2.521}, "Sb": {"number": 0.3, "median_distance_angstrom": 2.716}, "Te": {"number": 2.933, "median_distance_angstrom": 2.708}}, "Sb": {"Ge": {"number": 0.056, "median_distance_angstrom": 2.716}, "Sb": {"number": 0.346, "median_distance_angstrom": 2.929}, "Te": {"number": 2.907, "median_distance_angstrom": 2.891}}, "Te": {"Ga": {"number": 0.613, "median_distance_angstrom": 2.639}, "Ge": {"number": 0.249, "median_distance_angstrom": 2.708}, "Sb": {"number": 1.331, "median_distance_angstrom": 2.891}, "Te": {"number": 0.147, "median_distance_angstrom": 2.835}}}, "spectrum": {"note": "Near and below the gap it includes the defect states that so fast a quench leaves. There one cell's transition can dominate, and so coarse a mesh can exaggerate it. Points that those lowest transitions dominate are left out.", "photon_energy_ev": [0.8, 1.3, 1.8, 2.3, 2.8, 3.3, 3.8], "epsilon_2": [2.164, 7.63, 14.905, 19.238, 19.019, 17.09, 13.93]}, "each_cells_hse06_gap_between_levels_at_gamma_ev": [1.014, 0.626, null, null, 0.904, 0.894], "hse06_shift_of_the_spectrum_ev": 0.278, "each_cells_refractive_index": [4.253, 4.472, 4.392, 4.274, 4.345, 4.359], "notes_on_the_results": {"why_null": "Values of youngs_modulus_gpa and reuss_lower_bound_on_youngs_modulus_gpa that aren't known to be sound are left out.", "remarks": ["2 of the 6 melts showed Bragg peaks at first, and ended amorphous only when cooled again, faster.", "Cell 1 gave no response to a field. As VASP had left it, its Born charges missed their sum rule by over 0.1 e an atom, as a stalled run's can, and it is left out.", "Cell 2 gave no response to a field. The electrons didn't reach self-consistency.", "Cell 3 gave no response to a field. As VASP had left it, its gap in r²SCAN is under 0.25 eV, which is too narrow for a finite field.", "Cell 4 gave no response to a field. As VASP had left it, its gap in r²SCAN is under 0.25 eV, which is too narrow for a finite field.", "HSE06's highest filled and lowest empty levels at Γ may be a defect's.", "HSE06's shift is how much further apart it puts the six levels on each side of the gap, on average, than r²SCAN does.", "Tauc's line is fitted to the cells' mean r²SCAN spectrum of independent electrons, raised by HSE06's shift, where α is 100,000 to 400,000 cm⁻¹.", "The cells that have a spectrum have a mean density of 5.697 g/cm³.", "These cells' mean spectrum absorbs at the index's wavelength (α is about 20,000 cm⁻¹, before any cap), so that figure is the real part.", "The index depends on the place and the shape of its cut. With a linear ramp from 0.2 eV below the cut to 0.2 eV above it, in place of the cap, it would be 4.396."]}, "run_times": ["melt and quench on a learned NEP in LAMMPS, and an anneal on PET-MAD-S 1.6, 6 runs (100 atoms): 653 to 1,882 s each on 4 vCPUs (AMD EPYC, Intel Xeon).", "r²SCAN+rVV10 relaxation in our DFT code, 6 runs (100 atoms): 134 to 230 s each on 8 vCPUs (Intel Xeon).", "r²SCAN optical spectrum and HSE06 levels in our DFT code, 6 runs (100 atoms): 157 to 339 s each on 16 vCPUs (AMD EPYC, Intel Xeon)."]}